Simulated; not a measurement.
{"formula": "K7O2I2Br", "space_group": "I4/mmm", "property": "spin–orbit splittings at the band edges", "method": {"name": "r²SCAN with spin–orbit coupling", "program": "dft", "known_error": "In our tests on 11 semiconductors with no atom heavier than tellurium, r²SCAN's split-off energies were typically 5% under the measured ones (in Carrier and Wei, arXiv:cond-mat/0403409), while its gaps are usually too narrow, and its spin splittings have had only one test against measurement (Sakano et al., arXiv:1205.3005)."}, "notes": ["The bands, and so the gap, were made self-consistent with spin–orbit coupling, with no atom moved.", "The crystal has an inversion, which with time reversal keeps every level twofold, so no band's spins are split.", "The remaining notes are on the crystal's structure and ground state.", "The gap in r²SCAN+rVV10 is typically 20 to 30% too narrow, by our tests."], "values": {"r²SCAN_gap_without_the_coupling_eV": 1.65, "r²SCAN_gap_with_the_coupling_eV": 1.64, "valence_top_at": "Γ", "conduction_bottom_at": "Γ", "valence_spin_splitting_meV": 0, "valence_spin_splitting_coefficient_α_eV_Å": 0, "conduction_spin_splitting_meV": 0, "conduction_spin_splitting_coefficient_α_eV_Å": 0}, "structure": {"cell": {"a": 5.188, "c": 27.531}, "sites": [["K", "2a", 0, 0, 0], ["K", "4e", 0, 0, 0.1866], ["K", "8g", 0, 0.5, 0.0914], ["O", "4e", 0, 0, 0.0941], ["I", "4e", 0, 0, 0.3157], ["Br", "2b", 0, 0, 0.5]], "relaxed_in": "r²SCAN+rVV10", "starting_structure": "a calculated one from the Alexandria database"}, "ground_state": {"method": "r²SCAN+rVV10", "program": "dft", "energy_above_hull_meV_per_atom": 5, "magnetic_order": "none"}, "notes_on_the_results": {"notes": ["Without the coupling, neither edge is a threefold level that lies clear of the other bands, so no split-off energy is given."]}, "run_times": {"this_property": ["r²SCAN single point, 2 runs (12 atoms): 10 s (25 k-points) and 11 s (100 k-points) on 4 vCPUs.", "r²SCAN single point with band energies, 2 runs (12 atoms, 25 k-points): 10 s (bands at 3 k-points) and 18 s (bands at 29 k-points) on 4 vCPUs (Intel Xeon).", "r²SCAN+SOC single point with band energies (12 atoms, 25 k-points, with a search for the band edges over many further k-points): 8 s on 16 vCPUs (AMD EPYC).", "Together these used 5.4 vCPU-minutes."]}}